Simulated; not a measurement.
{"formula": "Y4GeSe2S", "space_group": "P2/m", "property": "plasma frequency and Fermi velocity", "method": {"name": "r²SCAN", "program": "The DFT code and BoltzTraP2 26.3.1", "known_error": "In our tests on 28 metals, its plasma frequencies missed the measured ones by 13% in the median and were mostly too high, most of all in the magnets Fe and FeSn, at 1.7 and 2.6 times the measured."}, "notes": ["BoltzTraP2 interpolated the bands from 13051 irreducible k-points. The sums over the Fermi surface are at 300 K, without spin–orbit coupling. The plasma frequency is Drude's, unscreened. All electrons are taken to have one mean free path λ, which isn't calculated. Correlations that make electrons heavier are left out."], "structure": {"cell": {"a": 6.999, "b": 4.058, "c": 7.094, "beta": 109.32}, "sites": [["Y", "2m", 0.2545, 0, 0.7673], ["Y", "2n", 0.2435, 0.5, 0.2353], ["Ge", "1a", 0, 0, 0], ["Se", "1f", 0, 0.5, 0.5], ["Se", "1g", 0.5, 0, 0.5], ["S", "1e", 0.5, 0.5, 0]], "relaxed_in": "r²SCAN", "starting_structure": "a calculated one from the Alexandria database"}, "values": {"plasma_frequency_eV": 4.14, "rms_fermi_velocity_1e5_m_per_s": 6.89, "resistivity_times_mean_free_path_1e-16_ohm_m2": 20.6, "lowest_plasma_frequency_eV": 3.68, "highest_plasma_frequency_eV": 4.53, "resistivity_times_mean_free_path_along_best_axis_1e-16_ohm_m2": 18.0, "resistivity_times_mean_free_path_along_worst_axis_1e-16_ohm_m2": 25.0}, "ground_state": {"method": "r²SCAN", "program": "dft", "energy_above_hull_meV_per_atom": 8, "magnetic_order": "none"}, "notes_on_the_results": {"notes": ["The plasma frequency is 4.53 eV at 11° from a, 4.15 along b and 3.68 at 11° from the normal to the ab plane, with a root mean square of 4.14. On their own k-mesh, these sums have 0.33 states per eV and atom at the Fermi level.", "The resistivity times λ is 18.0 × 10⁻¹⁶ Ω m² at 7° from a, 20.0 along b and 25.0 at 7° from the normal to the ab plane, with a harmonic mean of 20.6."]}, "run_times": {"this_property": ["r²SCAN single point with band energies, 18 runs (8 atoms, 240 k-points): from 11 s (bands at 320 k-points) to 48 s (bands at 2,175 k-points) on 16 vCPUs (AMD EPYC), summing to 8.3 min.", "BoltzTraP2, band interpolation and Boltzmann transport, 4 runs (8 atoms, 4 bands): from 5 s (113 irreducible k-points) to 22 s (2,194 irreducible k-points) on 4 vCPUs (Intel Xeon), summing to 38 s.", "BoltzTraP2, band interpolation and Boltzmann transport, 2 runs (8 atoms, 4 bands): 3.9 min (6,168 irreducible k-points) and 10 min (13,051 irreducible k-points) on 32 vCPUs (AMD EPYC).", "Together these used 9.8 vCPU-hours."]}}